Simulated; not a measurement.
{"formula": "C15H17ClO", "space_group": "P2_1", "property": "electric field gradients and quadrupole couplings", "method": {"name": "r²SCAN+rVV10", "program": "dft", "known_error": "In our tests on 74 crystals, 83 quadrupole couplings of various elements lay typically 10% from the measured ones, and within 25% four times in five, though small ones can be far off."}, "notes": ["The gradients are for atoms at rest. Vzz is the tensor's principal value of largest size. A coupling is the size of eQVzz/h, for the isotope's tabulated quadrupole moment Q (Stone, IAEA, INDC(NDS)-0833, 2021). A site's number counts its element's sites in the structure's order.", "Our tests had no ²H. Where water or a CH₃, NH₃ or NH₄ group turns, a measured coupling is an average, and can be far smaller.", "The remaining notes are on the crystal's structure and ground state.", "In a crystal of molecules, the gap in r²SCAN+rVV10 was typically 35 to 45% narrower than by G₀W₀ in our tests."], "caution": "Some of these results are doubtful; see the notes after them.", "structure": {"cell": {"a": 7.318, "b": 9.985, "c": 8.58, "beta": 100.9}, "sites": [["C", "2a", 0.0196, 0.003, 0.2811], ["C", "2a", 0.0313, 0.0877, 0.5617], ["C", "2a", 0.0532, 0.1229, 0.3952], ["C", "2a", 0.1234, 0.6476, 0.2255], ["C", "2a", 0.1436, 0.6222, 0.3826], ["C", "2a", 0.1815, 0.4549, 0.7627], ["C", "2a", 0.2113, 0.773, 0.0041], ["C", "2a", 0.2621, 0.685, 0.1327], ["C", "2a", 0.2669, 0.404, 0.623], ["C", "2a", 0.3201, 0.6351, 0.5033], ["C", "2a", 0.3362, 0.8097, 0.9086], ["C", "2a", 0.4038, 0.5, 0.5669], ["C", "2a", 0.4338, 0.163, 0.9377], ["C", "2a", 0.4421, 0.631, 0.16], ["C", "2a", 0.4871, 0.2531, 0.0609], ["H", "2a", -0.0185, 0.6443, 0.1589], ["H", "2a", 0.035, 0.707, 0.6534], ["H", "2a", 0.0688, 0.0316, 0.1728], ["H", "2a", 0.1087, 0.9204, 0.3345], ["H", "2a", 0.0714, 0.814, 0.9792], ["H", "2a", 0.1984, 0.1532, 0.4063], ["H", "2a", 0.1556, 0.378, 0.523], ["H", "2a", 0.1846, 0.3741, 0.8493], ["H", "2a", 0.2688, 0.5345, 0.8255], ["H", "2a", 0.2912, 0.6943, 0.6033], ["H", "2a", 0.2974, 0.1174, 0.9172], ["H", "2a", 0.2955, 0.8793, 0.8115], ["H", "2a", 0.3408, 0.3103, 0.6574], ["H", "2a", 0.4236, 0.6918, 0.4539], ["H", "2a", 0.4643, 0.4505, 0.4746], ["H", "2a", 0.4852, 0.5601, 0.2551], ["H", "2a", 0.4805, 0.0199, 0.3343], ["O", "2a", 0.1607, 0.032, 0.6498], ["Cl", "2a", 0.3287, 0.2941, 0.1809]], "relaxed_in": "r²SCAN+rVV10", "starting_structure": "a measured one from the Crystallography Open Database"}, "values": {"sites": {"C1": {"Vzz_1e21_V_per_m2": 1.01, "asymmetry": 0.53}, "C2": {"Vzz_1e21_V_per_m2": 5.13, "asymmetry": 0.2}, "C3": {"Vzz_1e21_V_per_m2": -0.72, "asymmetry": 0.37}, "C4": {"Vzz_1e21_V_per_m2": 3.23, "asymmetry": 0.32}, "C5": {"Vzz_1e21_V_per_m2": 2.41, "asymmetry": 0.42}, "C6": {"Vzz_1e21_V_per_m2": -0.58, "asymmetry": 0.77}, "C7": {"Vzz_1e21_V_per_m2": 2.96, "asymmetry": 0.1}, "C8": {"Vzz_1e21_V_per_m2": 2.6, "asymmetry": 0.26}, "C9": {"Vzz_1e21_V_per_m2": -0.59, "asymmetry": 0.55}, "C10": {"Vzz_1e21_V_per_m2": -0.78, "asymmetry": 0.96}, "C11": {"Vzz_1e21_V_per_m2": 2.78, "asymmetry": 0.32}, "C12": {"Vzz_1e21_V_per_m2": 0.72, "asymmetry": 0.9}, "C13": {"Vzz_1e21_V_per_m2": 2.61, "asymmetry": 0.25}, "C14": {"Vzz_1e21_V_per_m2": 3.16, "asymmetry": 0.08}, "C15": {"Vzz_1e21_V_per_m2": -3.7, "asymmetry": 0.67}, "H1": {"Vzz_1e21_V_per_m2": 2.85, "asymmetry": 0.06, "isotope": "2H", "quadrupole_coupling_size_MHz": 0.197, "highest_NQR_line_MHz": 0.151}, "H2": {"Vzz_1e21_V_per_m2": 2.74, "asymmetry": 0.02, "isotope": "2H", "quadrupole_coupling_size_MHz": 0.189, "highest_NQR_line_MHz": 0.143}, "H3": {"Vzz_1e21_V_per_m2": 2.74, "asymmetry": 0.03, "isotope": "2H", "quadrupole_coupling_size_MHz": 0.189, "highest_NQR_line_MHz": 0.143}, "H4": {"Vzz_1e21_V_per_m2": 2.69, "asymmetry": 0.02, "isotope": "2H", "quadrupole_coupling_size_MHz": 0.186, "highest_NQR_line_MHz": 0.14}, "H5": {"Vzz_1e21_V_per_m2": 2.83, "asymmetry": 0.07, "isotope": "2H", "quadrupole_coupling_size_MHz": 0.196, "highest_NQR_line_MHz": 0.15}, "H6": {"Vzz_1e21_V_per_m2": 2.75, "asymmetry": 0.01, "isotope": "2H", "quadrupole_coupling_size_MHz": 0.19, "highest_NQR_line_MHz": 0.143}, "H7": {"Vzz_1e21_V_per_m2": 2.71, "asymmetry": 0.01, "isotope": "2H", "quadrupole_coupling_size_MHz": 0.187, "highest_NQR_line_MHz": 0.141}, "H8": {"Vzz_1e21_V_per_m2": 2.77, "asymmetry": 0.03, "isotope": "2H", "quadrupole_coupling_size_MHz": 0.192, "highest_NQR_line_MHz": 0.145}, "H9": {"Vzz_1e21_V_per_m2": 2.71, "asymmetry": 0.03, "isotope": "2H", "quadrupole_coupling_size_MHz": 0.188, "highest_NQR_line_MHz": 0.142}, "H10": {"Vzz_1e21_V_per_m2": 2.73, "asymmetry": 0.03, "isotope": "2H", "quadrupole_coupling_size_MHz": 0.189, "highest_NQR_line_MHz": 0.143}, "H11": {"Vzz_1e21_V_per_m2": 2.91, "asymmetry": 0.06, "isotope": "2H", "quadrupole_coupling_size_MHz": 0.201, "highest_NQR_line_MHz": 0.154}, "H12": {"Vzz_1e21_V_per_m2": 2.73, "asymmetry": 0.06, "isotope": "2H", "quadrupole_coupling_size_MHz": 0.189, "highest_NQR_line_MHz": 0.144}, "H13": {"Vzz_1e21_V_per_m2": 2.74, "asymmetry": 0.03, "isotope": "2H", "quadrupole_coupling_size_MHz": 0.189, "highest_NQR_line_MHz": 0.144}, "H14": {"Vzz_1e21_V_per_m2": 2.75, "asymmetry": 0.02, "isotope": "2H", "quadrupole_coupling_size_MHz": 0.19, "highest_NQR_line_MHz": 0.144}, "H15": {"Vzz_1e21_V_per_m2": 2.72, "asymmetry": 0.04, "isotope": "2H", "quadrupole_coupling_size_MHz": 0.188, "highest_NQR_line_MHz": 0.143}, "H16": {"Vzz_1e21_V_per_m2": 2.88, "asymmetry": 0.06, "isotope": "2H", "quadrupole_coupling_size_MHz": 0.199, "highest_NQR_line_MHz": 0.152}, "H17": {"Vzz_1e21_V_per_m2": 2.71, "asymmetry": 0.02, "isotope": "2H", "quadrupole_coupling_size_MHz": 0.187, "highest_NQR_line_MHz": 0.142}, "O": {"Vzz_1e21_V_per_m2": -17.4, "asymmetry": 0.18, "isotope": "17O", "quadrupole_coupling_size_MHz": 10.8, "highest_NQR_line_MHz": 3.21}, "Cl": {"Vzz_1e21_V_per_m2": 34.2, "asymmetry": 0.12, "Vzz_axis": "towards a neighbouring C", "isotope": "35Cl", "quadrupole_coupling_size_MHz": 67.6, "highest_NQR_line_MHz": 33.9}}}, "ground_state": {"method": "r²SCAN+rVV10", "program": "dft", "energy_above_hull_meV_per_atom": 156, "magnetic_order": "none"}, "notes_on_the_results": {"notes": ["Among the atoms of Cl, Vzz lies along 2 different directions.", "By Löwdin's projections, Cl's p orbital along the axis of Vzz holds 1.28 electrons, and the two across it 1.93 each on average. These counts move charge from anions to cations, so they compare only between sites with like neighbours, and to about 0.03 electron. In our tests such counts followed large changes of a gradient, but not always those of about 10%.", "Where the asymmetry is near 1, Vzz's sign and axis say little.", "The remaining notes are on the crystal's structure and ground state.", "Its volume ends 7% smaller than in the measured structure from which it began. The calculation leaves out thermal and zero-point expansion."]}, "run_times": {"this_property": ["r²SCAN+rVV10 single point with electric field gradients (68 atoms, 60 k-points): 26 s on 16 vCPUs (AMD EPYC).", "r²SCAN+rVV10 single point (68 atoms, 60 k-points): 39 s on 16 vCPUs (AMD EPYC).", "Together these used 17 vCPU-minutes."]}}